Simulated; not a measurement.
{"formula": "ZrCr2", "space_group": "I4_1/amd", "property": "surface energy and work function", "of": {"face": "(0 0 1)", "termination": "half a plane of Cr, with Zr at 0.87 Å beneath it as cut"}, "method": {"name": "r²SCAN on a slab", "program": "dft", "known_error": "In our r²SCAN tests on four faces of Fe and Ni, work functions were 0.25 to 1.0 eV too low, and Fe's mean surface energy matched measurement; other magnets' are untested."}, "notes": ["The slab was started in the crystal's magnetic order, and no other was tried at the face.", "The surface stress is rough: in our test on one face of a metal, it went from 0.8 to 1.9 N/m with the mesh and the thickness.", "The moments are sizes, for each element's outermost atoms, however deep those lie. Each is within a sphere whose radius is about 0.4 of its atom's shortest bond, so a change in that bond at the face changes the value by that alone.", "The cut leaves half of one plane on each side, and a face that ends in a whole plane can have very different values.", "The cut breaks 34.6 Zr–Cr (2.93 to 3.13 Å), 13.9 Cr–Cr (2.57 Å) and 6.9 Zr–Zr (3.20 Å) bonds per nm², for the two new faces together.", "The slab is bare and stoichiometric. A learned potential (PET-OMat) chose its cut and starting positions, from which r²SCAN relaxed it. A reconstruction may have been missed, and no other thickness was tried.", "The remaining notes are on the crystal's structure and ground state.", "r²SCAN puts the magnetic metals Cr, Fe and Co too low in energy beside many of their compounds, so one that has been made can seem unstable, most of all where that element is among its competing phases.", "r²SCAN can give a metal moments that are too large, or that the real one lacks, and can choose the wrong order.", "r²SCAN's large moments on Cr made several metals' volumes over 5% too large in our tests."], "caution": "The crystal's structure or ground state is in some doubt; see the notes after the results.", "structure": {"origin_choice": 2, "cell": {"a": 5.372, "c": 6.942}, "sites": [["Zr", "4a", 0, 0.75, 0.125], ["Cr", "8d", 0, 0, 0.5]], "relaxed_in": "r²SCAN", "starting_structure": "a measured one from the Crystallography Open Database", "slab": {"atoms": 36, "thickness_A": 10.4, "surface_cell": {"a": 5.37, "b": 10.74, "gamma": 90.0}}}, "values": {"surface_energy_J_per_m2": 1.99, "work_function_eV": 3.63, "tensile_surface_stress_averaged_over_directions_N_per_m": -0.3, "outer_atoms_move_out_from_slab_middle_A": {"Cr": -0.12}, "moment_within_spheres_of_topmost_atoms_μB": {"Cr": 3.34}, "their_moment_within_spheres_in_the_crystal_μB": {"Cr": 2.65}}, "ground_state": {"method": "r²SCAN", "program": "dft", "energy_above_hull_meV_per_atom": 119, "magnetic_order": "antiferromagnetic"}, "notes_on_the_results": {"notes": ["Another cut of this face gives 1.96 J/m², as the mean of its two sides.", "The remaining notes are on the crystal's structure and ground state.", "Its volume ends 7% larger than in the measured structure from which it began, which is beyond the usual error.", "The crystal's relaxation began in space group Fd-3m with 6 atoms in the primitive cell, and didn't keep that symmetry."]}, "run_times": {"this_property": ["The learned potential PET-OMat, first guess at the structure, which DFT may not use (6 atoms): 8 s on 4 vCPUs (AMD EPYC).", "The learned potential PET-OMat, screening and relaxations of candidate slabs, 4 runs (at most 96 atoms): from 31 s (1 face) to 2.0 min (12 faces) on 16 vCPUs (Intel Xeon), summing to 3.7 min.", "r²SCAN relaxation in a fixed cell, 6 runs (spin-polarised, cell with vacuum, 6 steps): from 49 s (18 atoms, 49 k-points) to 2.5 min (36 atoms, 28 k-points) on 16 vCPUs (AMD EPYC), summing to 12 min.", "r²SCAN single point, 12 runs (spin-polarised): from 29 s (6 atoms, 1,936 k-points) to 4.8 min (18 atoms, 121 k-points, cell with vacuum) on 16 vCPUs (AMD EPYC), summing to 21 min.", "Together these used 9.8 vCPU-hours.", "These runs were for 6 cuts of its faces together."]}}